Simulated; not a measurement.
{"formula": "KP", "space_group": "P2_12_12_1", "property": "piezoelectric response", "method": {"name": "r²SCAN+rVV10, from the Berry phases and stresses of strained cells, the Born charges and the vibrations at Γ, at 0 K, with the response to a field in r²SCAN", "program": "dft", "known_error": "In our tests of r²SCAN on three crystals like wurtzite, d₃₃ was 2 to 20% from the measured one, and a soft crystal's coefficients, or those whose electrons' and atoms' parts largely cancel, can be much further off."}, "notes": ["The coefficients are the independent ones of one domain, in Voigt's notation, with x along a and y in the plane of a and b. e is for a held strain, and d for a free crystal. Both change sign in the inverted crystal.", "The remaining notes are on the crystal's structure and ground state.", "The gap in r²SCAN+rVV10 is typically 20 to 30% too narrow, by our tests."], "caution": "Some of these results are doubtful; see the notes after them.", "structure": {"cell": {"a": 6.002, "b": 6.465, "c": 11.217}, "sites": [["K", "4a", 0.0995, 0.1185, 0.4146], ["K", "4a", 0.1697, 0.3409, 0.7782], ["P", "4a", 0.0932, 0.5796, 0.5278], ["P", "4a", 0.1705, 0.186, 0.1032]], "relaxed_in": "r²SCAN+rVV10", "starting_structure": "a measured one from the Crystallography Open Database"}, "values": {"largest_longitudinal_e_C_per_m2": 0.09, "largest_longitudinal_d_pC_per_N": null, "largest_shear_d_pC_per_N": null, "size_of_hydrostatic_d_pC_per_N": 0.0, "largest_longitudinal_g_mV_m_per_N": null, "largest_thickness_coupling_k2_percent": 0.3, "largest_shear_thickness_coupling_k2_percent": 2.4, "largest_clamped_film_e31f_C_per_m2": 0.26, "largest_harvesting_figure_GPa": 0.84, "e_C_per_m2": {"e14": 0.08, "e25": 0.26, "e36": -0.1}, "d_pC_per_N": null, "elastic_constants_GPa": {"C11": 52.6, "C12": 14.1, "C13": 16.1, "C22": 38.8, "C23": 11.2, "C33": 38.0, "C44": 8.6, "C55": 19.2, "C66": 6.1}}, "ground_state": {"method": "r²SCAN+rVV10", "program": "dft", "energy_above_hull_meV_per_atom": 0, "magnetic_order": "none"}, "notes_on_the_results": {"notes": ["Strain coefficients, for a free crystal, as calculated but too unsure to count: d₁₄ = 9.3, d₂₅ = 13.6 and d₃₆ = −16.7 pC/N.", "The longitudinal e is largest in size along (x, y, z) = (0.58, 0.58, 0.58), at +0.09 C/m². Of that, 0.00 comes from the electrons with the atoms held, and +0.09 from the atoms' shifts.", "A plate's most nearly longitudinal thickness vibration has a coupling k² of up to 0.3%, with the plate's normal along (x, y, z) = (0.53, 0.63, 0.57). Along it, the static permittivity with the cell held is 9.2, and the stiffness against stretching is 37 GPa. A shear thickness vibration's k² is up to 2.4%, with the normal along (x, y, z) = (0.62, 0.79, 0.00). Its motion is along (x, y, z) = (0.00, 0.00, 1.00), with an e of 0.17 C/m² in size and a stiffness at zero field of 12.6 GPa. The static permittivity along that normal is 9.8.", "In a film that its substrate holds in the plane, the transverse coefficient e₃₁,f, which is the charge on its faces for a stretch in the plane, is up to 0.26 C/m² in size, with the film's normal along b. With that normal, e₃₁,f is −0.26 C/m² for a stretch along (x, y, z) = (0.71, 0.00, −0.71), against +0.26 for one across that. Of the −0.26, −0.10 comes from the electrons with the atoms held, and −0.16 from the atoms' shifts, to which the vibration at 63 cm⁻¹ (81% K and 19% P, by kinetic energy) gives −0.11. The harvesting figure e₃₁,f²/ε is up to 0.84 GPa, with the normal along b, where the film's relative permittivity is 9.1.", "The strain coefficients d are too unsure to count one by one, since together they would change by more than a quarter with C₁₁, C₂₂, … C₆₆ each 1 GPa stiffer and the vibrations stiffer by their likely error. Most of that change comes from the vibrations, the lowest of which is at 41 cm⁻¹. So stiffened, the largest longitudinal d would be 2.0 pC/N, a plate's largest voltage coefficient g would be 25.1 mV m/N and the largest shear coefficient would be 12.1 pC/N. The crystal isn't polar, so an equal pressure on all sides gives no polarisation.", "Those oversensitive figures came out as follows: the largest longitudinal d 1.2 pC/N, a plate's largest g 14.2 mV m/N and the largest shear coefficient 16.7 pC/N.", "The remaining notes are on the crystal's structure and ground state.", "Only estimates put some other structures of this formula higher, so one may still be lower. They rest partly on stored DFT results in the DFT code's r²SCAN, shifted by a fit to the scale of the DFT code's r²SCAN+rVV10, and partly on a structure that a learned potential relaxed, and DFT didn't."]}, "run_times": {"this_property": ["r²SCAN+rVV10 finite-difference Γ-point phonons with their ground state (16 atoms, 75 k-points): 3.2 min on 16 vCPUs (Intel Xeon).", "r²SCAN DFPT permittivity and Born charges with their ground state (16 atoms, 75 k-points, further k-points of its own for the field's response): 45 s on 16 vCPUs (AMD EPYC).", "r²SCAN+rVV10 single point with Berry-phase polarisation, 7 runs (16 atoms, 90 k-points): 11 to 36 s each on 16 vCPUs (Intel Xeon), summing to 2.2 min.", "Together these used 98 vCPU-minutes."]}}